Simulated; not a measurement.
{"formula": "Tl3Ac2PuSe6", "space_group": "C2/m", "property": "electric field gradients and quadrupole couplings", "method": {"name": "r²SCAN+rVV10", "program": "dft", "known_error": "In our tests on 74 crystals, none a known magnet or with a U, 83 quadrupole couplings lay typically 10% from the measured ones, but small ones can be far off, and in four salts with nearly degenerate d orbitals Fe's Mössbauer splittings were mostly 1.6 to 3 times too large."}, "notes": ["The gradients are for atoms at rest. Vzz is the tensor's principal value of largest size. A site's number counts its element's sites in the structure's order.", "Spin–orbit coupling is left out, which can move the gradients at and beside Tl and Pu. In our tests it moved some heavy elements' by next to nothing, and Bi's in Bi₂Se₃ by over half.", "We haven't compared a gradient at Tl1, Tl2 and Ac with measurement, so the known error doesn't cover it.", "The gradients are those of the magnetic state, whose order, uneven filling of the orbitals or slight distortion can give a site a gradient or an asymmetry that the structure's symmetry forbids. Where it makes a site's atoms differ, the largest is given.", "The remaining notes are on the crystal's structure and ground state.", "A partly filled 5f shell has several states in r²SCAN, and a calculation can end in one that is up to 0.1 eV per atom above the lowest, with another gap and another ranking of the magnetic orders.", "r²SCAN puts the filled 5f levels of plutonium too high and the empty ones too low, so the real gap may be much wider than r²SCAN's. The ground state leaves out spin–orbit coupling, which may narrow or close its gap.", "r²SCAN+rVV10 can choose the wrong magnetic order, or give one to a crystal that really has none."], "caution": "Some of these results are doubtful; see the notes after them.", "values": {"sites": {"Tl1": {"Vzz_1e21_V_per_m2": 5.66, "asymmetry": 0.91}, "Tl2": {"Vzz_1e21_V_per_m2": -4.25, "asymmetry": 0.23}, "Ac": {"Vzz_1e21_V_per_m2": 10.7, "asymmetry": 0.1, "Vzz_axis": "at 57° to its shortest bond (to Se)"}, "Pu": {"Vzz_1e21_V_per_m2": null}, "Se1": {"Vzz_1e21_V_per_m2": 3.03, "asymmetry": 0.33}, "Se2": {"Vzz_1e21_V_per_m2": 2.68, "asymmetry": 0.22}}}, "structure": {"cell": {"a": 7.694, "b": 13.37, "c": 8.009, "beta": 108.77}, "sites": [["Tl", "2a", 0, 0, 0], ["Tl", "4g", 0, 0.3327, 0], ["Ac", "4h", 0, 0.1665, 0.5], ["Pu", "2d", 0, 0.5, 0.5], ["Se", "4i", 0.2549, 0, 0.72], ["Se", "8j", 0.2309, 0.3406, 0.7157]], "relaxed_in": "r²SCAN+rVV10", "starting_structure": "a calculated one from the Alexandria database"}, "ground_state": {"method": "r²SCAN+rVV10", "program": "dft", "energy_above_hull_meV_per_atom": 26, "magnetic_order": "ferromagnetic", "kind_of_order_is_decided_in_this_method": false}, "notes_on_the_results": {"notes": ["In 10²¹ V/m², Vzz comes out as +8.29 (asymmetry 0.36) at Pu. That isn't given as a value, since the f shell may be partly filled, and this calculation can't be relied on for which of its orbitals are filled.", "Where the asymmetry is near 1, Vzz's sign and axis say little.", "The remaining notes are on the crystal's structure and ground state.", "The ground state's moments on plutonium are the spins alone, without the orbital moments that spin–orbit coupling brings. The real moments on plutonium, and their order, may be quite different, or they may vanish.", "The magnetic order is undecided, since the states that were compared may fill their orbitals differently."]}, "run_times": {"this_property": ["r²SCAN+rVV10 single point with electric field gradients (12 atoms, 108 k-points, spin-polarised): 1.9 min on 16 vCPUs (Intel Xeon)."]}}